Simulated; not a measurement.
{"step": "IrCl(CO)* → IrCl* + CO*", "covered_by": "Cl*, 4 in the cell, or 2.5 a nm²", "face": "IrSi(011)", "about": "Part of a network of reactions for the thermal atomic layer deposition of IrSi on itself. The slab was cut from the crystal at rev-vdW-DF2's lattice (a = 5.556, b = 3.295, c = 6.265 Å), and is 7.4 Å thick, with its lowest 50% of atoms held and Si outermost. In rev-vdW-DF2 it had the lowest surface energy, by only 1 to 3%, of 38 endings of 9 low-index faces that aren't polar, each in its smallest cell, at chemical potentials midway between those of the film's equilibria with its two neighbouring solids. In rev-vdW-DF2's tests of this slab with Cl, CO and an adatom, a finer k-mesh than the energies' moved an energy of adsorption by up to 0.03 eV (1.6%), and more held layers by 0.07 eV (4.1%), where the percentages are of those energies' mean size.", "method": "Plane-wave PAW DFT in our DFT code. rev-vdW-DF2 made the structures and vibrations, from starts that learned potentials proposed, and r²SCAN+rVV10, optB88-vdW and RPBE are single points on those structures. optB88-vdW is close kin to rev-vdW-DF2, so their agreement shows little. RPBE has no dispersion, so it binds large fragments too weakly, to the slab and to each other. A star marks what is adsorbed. Energies are electronic, with no zero-point energy unless they say so. PET-MAD ran with D3 dispersion. The slab is Ir48Si48, with its lowest 48 atoms held, in a cell of 1.57 nm² by 25 Å, with a dipole correction. Its k-mesh is 2×2 shifted for structures and 2×2 shifted for energies, which are extrapolated from a Gaussian smearing of 0.2 eV. Each energy had a search for lower electronic states. rev-vdW-DF2's also tested for a magnet, and the other methods have spin only where it found one. In a bond or a structure the slab's atoms are marked (s) and the layer's (l), and z is from the slab's highest atom under the layer alone. Atoms count as bonded within 1.22 times the sum of their covalent radii plus 0.1 Å, and hollows of different stacking aren't told apart. Wavenumbers are with the slab held still, so by the reduced mass the stretch of a bond to one of its atoms is too low, by up to about half where that atom is much the lighter. The layer is held still too, so the stretch of a heavy atom's bond to one of its light atoms can be several times too low. The layer's copies are spectators, and whatever the equation names is added to them. Every structure has that same count, which stay whole on the slab but are arranged anew, and its energy is taken against the layer alone, as its own search arranged it, which needn't be the lowest way. What is added can squeeze the spectators into the rest of a small cell, which can cost more than on a wide face at this coverage. Only a metal atom that is added, bare or in a complex, may bond to spectators, and not if one of its ligands is their like. Any other bond to one counts as another species, and so as another step. Whether such a layer would form, or last at a process's temperature, isn't tested here. Each reactant and product is at its lowest found, in a cell of its own with the whole layer.", "the_layer_alone_in_rev-vdW-DF2": {"copies_by_their_bonds": {"Cl to 1 Si": 4}}, "search": "The learned potential PET-MAD began 18 scans and 40 guesses with the bonds half made, tried tops in 64 further arrangements of the spectators, and refined the lowest. DFT tried 3 of its lowest paths, and a lower one may exist. Moves between sites, of the spectators too, are taken to be faster than the step.", "known_errors": ["Against 15 barriers of small molecules on Ru, Rh, Ir and NiAl, derived from measurements (three are those of functionals that match molecular beams, one of them RPBE), the mean absolute error was 0.41 eV (46% of the mean size) in rev-vdW-DF2, 0.50 (55%) in r²SCAN+rVV10, 0.35 (39%) in optB88-vdW and 0.16 (18%) in RPBE. On average rev-vdW-DF2 put the 7 from the gas 0.56 eV (77%) too low, the 5 splittings on the surface 0.29 eV (31%) too low and the 3 recombinations 0.28 eV (22%) too high. In rev-vdW-DF2, 29 differences between them of over 0.2 eV (0.87 on average) were 58% off, and 86% had the right sign. So rev-vdW-DF2 missed our pass mark (0.2 eV and 25%, with differences under 50% off and 85% right in sign). RPBE met it. Trends between faces are barely tested. No measured case had a halogen, a precursor or a large ligand, or was on Mo or a silicide.", "In all 26 whole reactions that were checked against tabulated enthalpies (of metal halides, carbonyls and RuO₄), all four methods put the way from the gaseous precursor to the film too far uphill, by a mean 1.6 to 1.9 eV a molecule (47% to 57% of the mean size). Their spread doesn't show this error, and how it's shared among the steps is unknown.", "That check is of clean faces. Among spectators only two values were checked, water's binding among O on Ru and CO's barrier to burning among O on Rh (with 0.44 of a layer, against the measured 0.5), and the mean absolute error was 0.18 eV (20% of the mean size) in rev-vdW-DF2, 0.33 (37%) in r²SCAN+rVV10, 0.18 (21%) in optB88-vdW and 0.27 (30%) in RPBE. These are too few for a pass.", "A lower arrangement may exist. A fragment that is no step's reactant has seldom had such a start.", "Of 161 random states and tops on covered faces, a search twice as long from another seed found one lower by over 0.1 eV for 29 (18%), by 1.12 eV at most, and only a higher one for 25. It found one for 1 of the 2 that had none.", "In 14 random cases with no spin in the narrower cells, VASP's r²SCAN+rVV10 gave the saddles' heights over their two ends within 0.008 eV of this program's on average (1.0% of their mean size), and 0.04 eV at worst."], "outcome": "The top is a saddle that was converged on DFT's forces, with a negative curvature along its mode. DFT relaxations from its two sides gave the structures before and after it. Those could stop at 0.05 eV/Å, so either may be a shelf and no true minimum.", "top_above_the_reactants_eV": {"covered": {"rev-vdW-DF2": 1.13, "r²SCAN+rVV10": 1.15, "optB88-vdW": 1.13, "RPBE": 0.85, "range": "0.30 eV, 28% of their mean size (0.02 eV without RPBE)"}, "clean": {"rev-vdW-DF2": 1.1, "r²SCAN+rVV10": 1.13, "optB88-vdW": 1.07, "RPBE": 0.84}}, "top_above_the_products_eV": {"covered": {"rev-vdW-DF2": 0.63, "r²SCAN+rVV10": 0.57, "optB88-vdW": 0.64, "RPBE": 0.3, "range": "0.34 eV, 64% of their mean size (0.07 eV without RPBE)"}, "clean": {"rev-vdW-DF2": 0.5, "r²SCAN+rVV10": 0.42, "optB88-vdW": 0.5, "RPBE": 0.2}}, "reaction_energy_eV": {"covered": {"rev-vdW-DF2": 0.5, "r²SCAN+rVV10": 0.57, "optB88-vdW": 0.49, "RPBE": 0.55, "range": "0.08 eV, 15% of their mean size (0.08 eV without RPBE)", "signs": "agree"}, "clean": {"rev-vdW-DF2": 0.6, "r²SCAN+rVV10": 0.7, "optB88-vdW": 0.57, "RPBE": 0.64}}, "rise_of_the_top_from_the_clean_face_eV": {"rev-vdW-DF2": 0.09, "r²SCAN+rVV10": 0.13, "optB88-vdW": 0.06, "RPBE": 0.17, "range": "0.11 eV, 98% of their mean size (0.07 eV without RPBE)", "signs": "agree"}, "rates": {"about": "By transition-state theory, at kT/h over the highest in free energy of the top and the two sides, with no tunnelling, diffusion or count of equivalent paths. Where two fragments meet, a constant is per site, and is to be multiplied by both coverages. The adsorbate's atoms vibrate harmonically on a rigid slab, with imaginary modes and those under 50 cm⁻¹ raised to that, which understates the entropy of what is loosely bound. They leave out the layer's own vibrations and the entropy of its arrangements.", "°C": [200, 300, 400], "forward": {"rev-vdW-DF2_zero_point_change_to_the_top_eV": -0.02, "rev-vdW-DF2_prefactor_over_the_top_at_300_°C_per_s": "4.8e+12", "log10_rate_constant_per_s": {"rev-vdW-DF2": [0.9, 2.9, 4.4], "r²SCAN+rVV10": [0.7, 2.8, 4.3], "optB88-vdW": [0.9, 3.0, 4.4], "RPBE": [3.9, 5.4, 6.5], "range": [3.2, 2.6, 2.2], "range_without_RPBE": [0.2, 0.2, 0.1]}}, "backward": {"rev-vdW-DF2_zero_point_change_to_the_top_eV": -0.01, "rev-vdW-DF2_prefactor_over_the_top_at_300_°C_per_s": "1.1e+13", "log10_rate_constant_per_s": {"rev-vdW-DF2": [6.4, 7.6, 8.4], "r²SCAN+rVV10": [7.0, 8.1, 8.8], "optB88-vdW": [6.3, 7.5, 8.3], "RPBE": [9.9, 10.5, 10.9], "range": [3.6, 3.0, 2.6], "range_without_RPBE": [0.7, 0.6, 0.5]}}}, "in_rev-vdW-DF2": {"apart": {"IrCl(CO)*": "Ir to 4 Ir and 2 Si", "IrCl*": "Ir to 4 Ir and 2 Si", "CO*": "C to 2 Ir"}, "along_the_path": {"before": {"eV_against_the_top_on_the_structures_mesh": -0.27, "parting_Ir1–C2_Å": 1.96, "bonded": "Ir to 2 Ir and 2 Si; C to 1 Ir"}, "top": {"eV_against_the_top_on_the_structures_mesh": 0.0, "parting_Ir1–C2_Å": 2.59, "bonded": "Ir to 2 Ir and 2 Si; C to 1 Ir"}, "after": {"eV_against_the_top_on_the_structures_mesh": -0.08, "parting_Ir1–C2_Å": 3.17, "bonded": "Ir to 2 Ir and 2 Si; C to 1 Ir"}}, "at_the_top": {"bonds_to_the_slab_Å": {"Ir1–Si(s)": [2.35, 2.4], "Ir1–Ir(s)": [2.76, 2.77], "C2–Ir(s)": [1.92]}, "own_bonds_Å": {"C2–O3": 1.16, "Ir1–Cl4": 2.19}, "bader_charge_e": -0.88, "bader_charges_e": {"Ir1": -0.37, "C2": 0.93, "O3": -1.09, "Cl4": -0.35}, "work_function_eV": {"the_layer_alone": 5.69, "with_it": 5.84}, "wavenumbers_cm-1": "125i 39 45 60 93 118 152 283 390 424 434 1954", "to_the_nearest_spectators_Å": ["Cl4–Cl(l) 3.86", "O3–Cl(l) 4.21", "Ir1–Cl(l) 5.34"], "structure_Å": "Ir1 0.00 0.00 1.44; C2 -2.41 0.94 1.23; O3 -2.93 1.12 2.25; Cl4 1.20 -0.48 3.21; Ir(s) 0.82 -0.27 -1.20; Ir(s) -1.73 0.78 -0.56; Si(s) 0.38 1.88 0.00; Si(s) -0.99 -1.54 -0.04; Cl(l) 4.85 -0.92 2.03; Cl(l) -4.55 5.01 2.06; Cl(l) 3.05 4.34 2.07"}}, "doubts": ["Some of these results are doubtful; see the notes after them."], "notes_on_the_results": {"doubts": ["In rev-vdW-DF2 1 of 5 starts of IrCl(CO)* didn't stay as they were. The lowest of those became Ir(CO)* + Cl*, 0.15 eV below the given state, which may be short-lived.", "In rev-vdW-DF2 1 of 5 starts of IrCl(CO)* on the clean face didn't stay as they were. The lowest of those became Ir(CO)* + Cl*, 0.21 eV below the given state, which may be short-lived."]}, "run_times": ["a search for a fragment's layers with the learned potential PET-MAD (120 atoms): 4,595 s on 16 vCPUs (AMD EPYC).", "anneals by molecular dynamics, and relaxations with a learned potential, and not DFT (100 atoms): 100 s on one shared H100.", "relaxations with a learned potential, and not DFT (100 atoms): 1 s on one shared H100.", "rev-vdW-DF2 relaxation of a slab in our DFT code, 5 runs (100 atoms): 99 to 225 s each on 16 vCPUs (AMD EPYC, Intel Xeon).", "rev-vdW-DF2 single point on a slab in our DFT code, with a search for lower electronic states, 4 runs (100 to 104 atoms): 38 to 488 s each on 16 vCPUs (AMD EPYC, Intel Xeon).", "a search for a fragment's poses with the learned potential PET-MAD (100 atoms): 505 s on 16 vCPUs (AMD EPYC).", "a search for a step's saddles with the learned potential PET-MAD, 2 runs (100 to 104 atoms): 1,006 to 1,221 s each on 16 vCPUs (AMD EPYC, Intel Xeon).", "a search for a fragment's poses among spectators with the learned potential PET-MAD (104 atoms): 249 s on 16 vCPUs (Intel Xeon).", "rev-vdW-DF2 search for a saddle and its ends in our DFT code, with the learned potential PET-MAD choosing the steps (104 atoms): 1,343 s on 16 vCPUs (AMD EPYC).", "r²SCAN+rVV10 single point on a slab in our DFT code, with a search for lower electronic states, 2 runs (100 to 104 atoms): 235 to 326 s each on 16 vCPUs (Intel Xeon).", "optB88-vdW single point on a slab in our DFT code, with a search for lower electronic states, 2 runs (100 to 104 atoms): 58 to 59 s each on 16 vCPUs (AMD EPYC, Intel Xeon).", "RPBE single point on a slab in our DFT code, with a search for lower electronic states, 2 runs (100 to 104 atoms): 24 to 134 s each on 16 vCPUs (AMD EPYC, Intel Xeon).", "rev-vdW-DF2 force constants of an adsorbate by finite differences in our DFT code (104 atoms): 1,261 s on 16 vCPUs (Intel Xeon)."]}